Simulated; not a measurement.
{"formula": "Nb3AsTe3", "space_group": "P6_3/m", "property": "plasma frequency and Fermi velocity", "method": {"name": "r²SCAN", "program": "The DFT code and BoltzTraP2 26.3.1", "known_error": "In our tests on 28 metals, its plasma frequencies missed the measured ones by 13% in the median and were mostly too high, most of all in the magnets Fe and FeSn, at 1.7 and 2.6 times the measured."}, "notes": ["BoltzTraP2 interpolated the bands from 551 irreducible k-points. The sums over the Fermi surface are at 300 K, without spin–orbit coupling. The plasma frequency is Drude's, unscreened. All electrons are taken to have one mean free path λ, which isn't calculated. Correlations that make electrons heavier are left out."], "values": {"plasma_frequency_eV": 1.62, "rms_fermi_velocity_1e5_m_per_s": 2.69, "resistivity_times_mean_free_path_1e-16_ohm_m2": 53.1, "lowest_plasma_frequency_eV": 1.24, "highest_plasma_frequency_eV": 2.2, "resistivity_times_mean_free_path_along_best_axis_1e-16_ohm_m2": 29.8, "resistivity_times_mean_free_path_along_worst_axis_1e-16_ohm_m2": 86.9}, "structure": {"cell": {"a": 10.495, "c": 3.581}, "sites": [["Nb", "6h", 0.5043, 0.1256, 0.25], ["As", "2c", "1/3", "2/3", 0.25], ["Te", "6h", 0.3305, 0.2788, 0.25]], "relaxed_in": "r²SCAN", "starting_structure": "a calculated one from the Materials Project"}, "ground_state": {"method": "r²SCAN", "program": "dft", "energy_above_hull_meV_per_atom": 0, "magnetic_order": "none"}, "notes_on_the_results": {"notes": ["The plasma frequency is 1.24 eV in the ab plane and 2.20 along c, with a root mean square of 1.62.", "The resistivity times λ is 86.9 × 10⁻¹⁶ Ω m² in the ab plane and 29.8 along c, with a harmonic mean of 53.1."]}, "run_times": {"this_property": ["r²SCAN single point with band energies, 7 runs (14 atoms, 176 k-points): from 10 s (bands at 35 k-points) to 38 s (bands at 551 k-points) on 16 vCPUs (AMD EPYC), summing to 2.7 min.", "BoltzTraP2, band interpolation and Boltzmann transport, 4 runs (14 atoms, 7 bands): from 2 s (35 irreducible k-points) to 5 s (551 irreducible k-points) on 4 vCPUs (AMD EPYC), summing to 12 s.", "Together these used 43 vCPU-minutes."]}}